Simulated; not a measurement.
{"formula": "La8RuRhIr2", "space_group": "P2/m", "property": "electric field gradients and quadrupole couplings", "method": {"name": "r²SCAN", "program": "dft", "known_error": "These runs use's own PAW data, which differ from the ground state's."}, "notes": ["The gradients are for atoms at rest. Vzz is the tensor's principal value of largest size. A coupling is the size of eQVzz/h, for the isotope's tabulated quadrupole moment Q (Stone, IAEA, INDC(NDS)-0833, 2021). A site's number counts its element's sites in the structure's order.", "Spin–orbit coupling is left out, which can move the gradients at and beside Ir. In our tests it moved some heavy elements' by next to nothing, and Bi's in Bi₂Se₃ by over half."], "caution": "Some of these results are doubtful; see the notes after them.", "values": {"sites": {"La1": {"Vzz_1e21_V_per_m2": 5.05, "asymmetry": 0.47, "isotope": "139La", "quadrupole_coupling_size_MHz": 25.2, "highest_NQR_line_MHz": 5.27}, "La2": {"Vzz_1e21_V_per_m2": 5.94, "asymmetry": 0.02, "isotope": "139La", "quadrupole_coupling_size_MHz": 29.6, "highest_NQR_line_MHz": 6.34}, "La3": {"Vzz_1e21_V_per_m2": 4.92, "asymmetry": 0.37, "isotope": "139La", "quadrupole_coupling_size_MHz": 24.5, "highest_NQR_line_MHz": 5.18}, "Ru": {"Vzz_1e21_V_per_m2": 3.84, "asymmetry": 0.63, "isotope": "101Ru", "quadrupole_coupling_size_MHz": 42.7, "highest_NQR_line_MHz": 12.0}, "Rh": {"Vzz_1e21_V_per_m2": 5.21, "asymmetry": 0.27}, "Ir": {"Vzz_1e21_V_per_m2": 12.2, "asymmetry": 0.72, "Vzz_axis": "along b", "isotope": "191Ir", "quadrupole_coupling_size_MHz": 241, "highest_NQR_line_MHz": 131}}}, "structure": {"cell": {"a": 6.763, "b": 8.604, "c": 6.815, "beta": 89.96}, "sites": [["La", "2m", 0.2795, 0, 0.3261], ["La", "2n", 0.2829, 0.5, 0.3292], ["La", "4o", 0.2165, 0.2461, 0.8285], ["Ru", "1a", 0, 0, 0], ["Rh", "1b", 0, 0.5, 0], ["Ir", "2l", 0.5, 0.2503, 0.5]], "relaxed_in": "r²SCAN", "starting_structure": "a calculated one from the Alexandria database"}, "ground_state": {"method": "r²SCAN", "program": "dft", "energy_above_hull_meV_per_atom": 15, "magnetic_order": "none"}, "notes_on_the_results": {"notes": ["By Löwdin's projections in the DFT code, Ir's d orbitals hold 8.11 electrons, and dxy + dx²−y² − (dxz + dyz)/2 − dz² is −0.01, with z along the axis of Vzz. These counts move charge from anions to cations, so they compare only between sites with like neighbours, and to about 0.03 electron. A positive imbalance makes Vzz more positive, but uneven p orbitals, which aren't counted, often outweigh it.", "The gradient at Ir is less sure than the known error says.", "At La1, La2, La3, Ru and Rh, a coarser mesh of k-points may change the gradient by up to a quarter, or by 0.04 × 10²¹ V/m² where it is small."]}, "run_times": {"this_property": ["r²SCAN single point with electric field gradients (12 atoms, 490 k-points): 3.1 min on 4 vCPUs (Intel Xeon).", "r²SCAN single point with electric field gradients on a coarser k-mesh as a check (12 atoms, 216 k-points): 61 s on 4 vCPUs (Intel Xeon).", "r²SCAN single point (12 atoms, 216 k-points): 30 s on 16 vCPUs (AMD EPYC).", "Together these used 24 vCPU-minutes."]}}